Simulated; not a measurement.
{"formula": "Sc3Zr3FeTe2", "space_group": "P-62m", "property": "magnetic moments under pressure", "method": {"name": "r²SCAN, from cells of slightly less and more volume with the shape and atoms relaxed, at 0 K", "program": "dft", "known_error": "In our tests of r²SCAN on three strongly magnetic metals, the net moment's fall with pressure was within 12% of the measured one in two of them, but three times too small in YFe₂, and in 29 crystals whose d ln m/d ln V was 1 or more, another meta-GGA found no magnetic order in half, and typically differed by a factor of two in the rest."}, "notes": ["The values leave out spin–orbit coupling.", "The remaining notes are on the crystal's structure and ground state.", "r²SCAN can give a metal moments that are too large, or that the real one lacks, and can choose the wrong order."], "caution": "Some of these results are doubtful; see the notes after them.", "values": {"log_moment_slope_with_log_volume": null, "hydrostatic_bulk_modulus_GPa": null}, "structure": {"cell": {"a": 7.753, "c": 3.677}, "sites": [["Sc", "3f", 0.2396, 0, 0], ["Zr", "3g", 0.598, 0, 0.5], ["Fe", "1b", 0, 0, 0.5], ["Te", "2c", "1/3", "2/3", 0]], "relaxed_in": "r²SCAN", "starting_structure": "a calculated one from the Open Quantum Materials Database"}, "ground_state": {"method": "r²SCAN", "program": "dft", "energy_above_hull_meV_per_atom": 95, "magnetic_order": "antiferromagnetic"}, "notes_on_the_results": {"notes": ["Under pressure the cell has a strain that costs next to nothing, so no slope is given.", "Its elastic constants didn't settle whether the structure is mechanically stable, and these results are for it with its symmetry kept."]}, "run_times": {"this_property": ["r²SCAN relaxation in a fixed cell, 4 runs (18 atoms, 240 k-points, spin-polarised): from 64 s (4 steps) to 3.4 min (10 steps) on 16 vCPUs, summing to 8.0 min."]}}